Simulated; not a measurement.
{"material": "amorphous Ta₀.₉Sc₀.₁O₂.₄ on GaN", "family": "amorphous insulators on GaN and silicon carbide", "design": {"channel": "GaN", "host": "Ta", "guest": "Sc", "share": 0.1, "nitrogen": 0}, "what": "one periodic stack of amorphous Ta₀.₉Sc₀.₁O₂.₄ and GaN(0001), with two interfaces", "formula": "Ga120Sc3Ta27H18N120O81", "method": "Quenched from the melt with the learned potential PET-MAD, and partly relaxed in r²SCAN with the channel's inner planes held. The barriers use this stack's line-up, HSE06 edges for the channel, and dielectric-dependent PBE0 edges for the vibrating glass. The channel is two mirrored halves, whose backs are capped with hydrogen and face each other across a gap.", "check_against_measurements": {"summary": "Barriers for holes were compared with 18 photoemission values from three groups, mostly of simple oxides on GaN. A change of insulator within one group's values was 0.63 eV off, against 1.03 eV for predicting no change, but among the metal oxides alone it was hardly better than predicting no change. Barriers for electrons failed the same check (1.6 eV off, no better than no change), and oxynitrides, the interface's own dipole and the other properties are unchecked.", "properties": {"barrier for holes": {"bar": "missed, with an error in a change of 0.63 eV, where 0.5 was allowed and predicting no change gives 1.03", "least_change_taken_as_resolved": "0.65 eV"}}, "failed": {"barrier for electrons": "an error in a change of 1.63 eV, against a bar of 0.50 and 1.60 for predicting no change"}}, "known_limit": "Against 12 measured cases on GaN and SiC, ten of this method's conduction edges were within about 0.8 eV, as often high as low. MgO's was about 3 eV too low, and that of an oxide of Al and Ti 1.5 eV too high. So a change in the barrier for electrons between insulators was no better than predicting none.", "caveats": ["By our own rule, a cell is partly crystallised if its cations' strongest Bragg peak is over half a perfect crystal's. Glassy ones have 0.15 to 0.4 of it, and some lie between.", "The hybrid's gaps of these glasses can miss those of real films by about 2 eV either way. Silica's is 9.9 eV against a measured 8.9 (Afanas'ev and Stesmans, 2000), and MgO's barriers on GaN are 2.3 eV for holes and 0.1 for electrons, against a measured 1.2 and 2.8 (Supardan and colleagues, 2019)."], "against_photoemission": "This very pair wasn't compared. In the check's Ta₂O₅ on GaN, the insulator's conduction edge over the channel's valence edge is 0.78 eV above one group's measured value, and the barrier for holes is 0.44 eV above one group's measured value. This design may miss by another amount.", "quench_ps": 13.8, "partly_crystallised": false, "strongest_bragg_peak_of_the_cations": 0.236, "barriers_ev": {"electrons": 0.887, "holes": 1.535}, "r2scan_gap_at_one_k_point_ev": 2.201, "largest_force_left_ev_angstrom": 0.388, "structure_from_learned_potential": {"lattice_angstrom": [[9.567, 5.524, 0.0], [-9.567, 5.524, 0.0], [0.0, 0.0, 47.335]], "sites_fractional": [["Ga", 0.9928, 0.5016, 0.5917], ["Ga", 0.1632, 0.8336, 0.5934], ["Ga", 0.9964, 0.0005, 0.5928], ["Ga", 0.1631, 0.3398, 0.5934], ["Ga", 0.334, 0.6712, 0.5919], ["Ga", 0.3308, 0.1675, 0.5935], ["Ga", 0.4937, 0.5, 0.5937], ["Ga", 0.6656, 0.8334, 0.5904], ["Ga", 0.4983, 0.9992, 0.5942], ["Ga", 0.6625, 0.3339, 0.5919], ["Ga", 0.8297, 0.6659, 0.5921], ["Ga", 0.832, 0.1694, 0.5924], ["N", 0.1641, 0.6679, 0.58], ["N", 0.3325, 0.0007, 0.58], ["N", 0.1641, 0.1711, 0.5804], ["N", 0.33, 0.5021, 0.5788], ["N", 0.4996, 0.8363, 0.5782], ["N", 0.4944, 0.3339, 0.5798], ["N", 0.6615, 0.6638, 0.5792], ["N", 0.8327, 0.0027, 0.5791], ["N", 0.6631, 0.166, 0.5799], ["N", 0.8279, 0.4996, 0.5776], ["N", 0.9968, 0.8338, 0.5791], ["N", 0.9974, 0.3362, 0.5786], ["Ga", 0.1663, 0.6668, 0.5382], ["Ga", 0.3337, 0.0001, 0.5386], ["Ga", 0.1666, 0.1678, 0.5386], ["Ga", 0.333, 0.5, 0.538], ["Ga", 0.4996, 0.834, 0.5376], ["Ga", 0.4991, 0.3335, 0.5383], ["Ga", 0.6657, 0.6655, 0.5379], ["Ga", 0.8338, 0.0007, 0.5378], ["Ga", 0.666, 0.1662, 0.5383], ["Ga", 0.8328, 0.5, 0.5373], ["Ga", 0.9999, 0.8333, 0.5381], ["Ga", 0.0001, 0.3338, 0.5378], ["N", 0.0, 0.5, 0.5244], ["N", 0.1667, 0.8333, 0.5244], ["N", 0.0, 0.0, 0.5244], ["N", 0.1667, 0.3333, 0.5244], ["N", 0.3333, 0.6667, 0.5244], ["N", 0.3333, 0.1667, 0.5244], ["N", 0.5, 0.5, 0.5244], ["N", 0.6667, 0.8333, 0.5244], ["N", 0.5, 0.0, 0.5244], ["N", 0.6667, 0.3333, 0.5244], ["N", 0.8333, 0.6667, 0.5244], ["N", 0.8333, 0.1667, 0.5244], ["Ga", 0.0, 0.5, 0.483], ["Ga", 0.1667, 0.8333, 0.483], ["Ga", 0.0, 0.0, 0.483], ["Ga", 0.1667, 0.3333, 0.483], ["Ga", 0.3333, 0.6667, 0.483], ["Ga", 0.3333, 0.1667, 0.483], ["Ga", 0.5, 0.5, 0.483], ["Ga", 0.6667, 0.8333, 0.483], ["Ga", 0.5, 0.0, 0.483], ["Ga", 0.6667, 0.3333, 0.483], ["Ga", 0.8333, 0.6667, 0.483], ["Ga", 0.8333, 0.1667, 0.483], ["N", 0.1667, 0.6667, 0.4695], ["N", 0.3333, 1.0, 0.4695], ["N", 0.1667, 0.1667, 0.4695], ["N", 0.3333, 0.5, 0.4695], ["N", 0.5, 0.8333, 0.4695], ["N", 0.5, 0.3333, 0.4695], ["N", 0.6667, 0.6667, 0.4695], ["N", 0.8333, 1.0, 0.4695], ["N", 0.6667, 0.1667, 0.4695], ["N", 0.8333, 0.5, 0.4695], ["N", 0.0, 0.8333, 0.4695], ["N", 1.0, 0.3333, 0.4695], ["Ga", 0.1667, 0.6667, 0.4281], ["Ga", 0.3333, 1.0, 0.4281], ["Ga", 0.1667, 0.1667, 0.4281], ["Ga", 0.3333, 0.5, 0.4281], ["Ga", 0.5, 0.8333, 0.4281], ["Ga", 0.5, 0.3333, 0.4281], ["Ga", 0.6667, 0.6667, 0.4281], ["Ga", 0.8333, 1.0, 0.4281], ["Ga", 0.6667, 0.1667, 0.4281], ["Ga", 0.8333, 0.5, 0.4281], ["Ga", 0.0, 0.8333, 0.4281], ["Ga", 1.0, 0.3333, 0.4281], ["N", 0.0, 0.5, 0.4146], ["N", 0.1667, 0.8333, 0.4146], ["N", 0.0, 0.0, 0.4146], ["N", 0.1667, 0.3333, 0.4146], ["N", 0.3333, 0.6667, 0.4146], ["N", 0.3333, 0.1667, 0.4146], ["N", 0.5, 0.5, 0.4146], ["N", 0.6667, 0.8333, 0.4146], ["N", 0.5, 0.0, 0.4146], ["N", 0.6667, 0.3333, 0.4146], ["N", 0.8333, 0.6667, 0.4146], ["N", 0.8333, 0.1667, 0.4146], ["Ga", 0.0, 0.5, 0.3733], ["Ga", 0.1667, 0.8333, 0.3733], ["Ga", 0.0, 0.0, 0.3733], ["Ga", 0.1667, 0.3333, 0.3733], ["Ga", 0.3333, 0.6667, 0.3733], ["Ga", 0.3333, 0.1667, 0.3733], ["Ga", 0.5, 0.5, 0.3733], ["Ga", 0.6667, 0.8333, 0.3733], ["Ga", 0.5, 0.0, 0.3733], ["Ga", 0.6667, 0.3333, 0.3733], ["Ga", 0.8333, 0.6667, 0.3733], ["Ga", 0.8333, 0.1667, 0.3733], ["N", 0.1667, 0.6667, 0.3598], ["N", 0.3333, 1.0, 0.3598], ["N", 0.1667, 0.1667, 0.3598], ["N", 0.3333, 0.5, 0.3598], ["N", 0.5, 0.8333, 0.3598], ["N", 0.5, 0.3333, 0.3598], ["N", 0.6667, 0.6667, 0.3598], ["N", 0.8333, 1.0, 0.3598], ["N", 0.6667, 0.1667, 0.3598], ["N", 0.8333, 0.5, 0.3598], ["N", 0.0, 0.8333, 0.3598], ["N", 1.0, 0.3333, 0.3598], ["H", 0.3333, 1.0, 0.3382], ["H", 0.1667, 0.1667, 0.3382], ["H", 0.3333, 0.5, 0.3382], ["H", 0.5, 0.8333, 0.3382], ["H", 0.6667, 0.6667, 0.3382], ["H", 0.6667, 0.1667, 0.3382], ["H", 0.8333, 0.5, 0.3382], ["H", 0.0, 0.8333, 0.3382], ["H", 1.0, 0.3333, 0.3382], ["Ga", 0.0036, 0.5019, 0.9999], ["Ga", 0.1681, 0.8308, 0.9966], ["Ga", 0.9968, 0.9991, 0.9991], ["Ga", 0.1593, 0.3309, 0.9991], ["Ga", 0.3303, 0.6621, 0.0015], ["Ga", 0.3318, 0.1654, 0.0028], ["Ga", 0.4964, 0.5008, 0.0013], ["Ga", 0.663, 0.8326, 0.999], ["Ga", 0.4983, 0.0005, 0.0012], ["Ga", 0.6681, 0.3352, 0.0014], ["Ga", 0.829, 0.6635, 1.0], ["Ga", 0.8312, 0.1707, 0.0006], ["N", 0.1664, 0.6676, 0.014], ["N", 0.3293, 0.9973, 0.0137], ["N", 0.1633, 0.1648, 0.0132], ["N", 0.327, 0.4942, 0.0147], ["N", 0.4978, 0.8335, 0.0134], ["N", 0.5001, 0.335, 0.0142], ["N", 0.665, 0.668, 0.0137], ["N", 0.8296, 0.0003, 0.0123], ["N", 0.6644, 0.1673, 0.0146], ["N", 0.8357, 0.5005, 0.0134], ["N", 0.9991, 0.8316, 0.0114], ["N", 0.9987, 0.3342, 0.0143], ["Ga", 0.1666, 0.6671, 0.0547], ["Ga", 0.3321, 0.9985, 0.0548], ["Ga", 0.1657, 0.1667, 0.0547], ["Ga", 0.332, 0.4987, 0.0552], ["Ga", 0.5, 0.8333, 0.0547], ["Ga", 0.5005, 0.334, 0.0553], ["Ga", 0.6668, 0.6672, 0.0548], ["Ga", 0.8327, 0.0, 0.0542], ["Ga", 0.6666, 0.1668, 0.0553], ["Ga", 0.8344, 0.5002, 0.0547], ["Ga", 0.0008, 0.8333, 0.0536], ["Ga", 0.0005, 0.3339, 0.0549], ["N", 0.0, 0.5, 0.0684], ["N", 0.1667, 0.8333, 0.0684], ["N", 0.0, 0.0, 0.0684], ["N", 0.1667, 0.3333, 0.0684], ["N", 0.3333, 0.6667, 0.0684], ["N", 0.3333, 0.1667, 0.0684], ["N", 0.5, 0.5, 0.0684], ["N", 0.6667, 0.8333, 0.0684], ["N", 0.5, 0.0, 0.0684], ["N", 0.6667, 0.3333, 0.0684], ["N", 0.8333, 0.6667, 0.0684], ["N", 0.8333, 0.1667, 0.0684], ["Ga", 0.0, 0.5, 0.1097], ["Ga", 0.1667, 0.8333, 0.1097], ["Ga", 0.0, 0.0, 0.1097], ["Ga", 0.1667, 0.3333, 0.1097], ["Ga", 0.3333, 0.6667, 0.1097], ["Ga", 0.3333, 0.1667, 0.1097], ["Ga", 0.5, 0.5, 0.1097], ["Ga", 0.6667, 0.8333, 0.1097], ["Ga", 0.5, 0.0, 0.1097], ["Ga", 0.6667, 0.3333, 0.1097], ["Ga", 0.8333, 0.6667, 0.1097], ["Ga", 0.8333, 0.1667, 0.1097], ["N", 0.1667, 0.6667, 0.1233], ["N", 0.3333, 1.0, 0.1233], ["N", 0.1667, 0.1667, 0.1233], ["N", 0.3333, 0.5, 0.1233], ["N", 0.5, 0.8333, 0.1233], ["N", 0.5, 0.3333, 0.1233], ["N", 0.6667, 0.6667, 0.1233], ["N", 0.8333, 1.0, 0.1233], ["N", 0.6667, 0.1667, 0.1233], ["N", 0.8333, 0.5, 0.1233], ["N", 0.0, 0.8333, 0.1233], ["N", 1.0, 0.3333, 0.1233], ["Ga", 0.1667, 0.6667, 0.1646], ["Ga", 0.3333, 1.0, 0.1646], ["Ga", 0.1667, 0.1667, 0.1646], ["Ga", 0.3333, 0.5, 0.1646], ["Ga", 0.5, 0.8333, 0.1646], ["Ga", 0.5, 0.3333, 0.1646], ["Ga", 0.6667, 0.6667, 0.1646], ["Ga", 0.8333, 1.0, 0.1646], ["Ga", 0.6667, 0.1667, 0.1646], ["Ga", 0.8333, 0.5, 0.1646], ["Ga", 0.0, 0.8333, 0.1646], ["Ga", 1.0, 0.3333, 0.1646], ["N", 0.0, 0.5, 0.1781], ["N", 0.1667, 0.8333, 0.1781], ["N", 0.0, 0.0, 0.1781], ["N", 0.1667, 0.3333, 0.1781], ["N", 0.3333, 0.6667, 0.1781], ["N", 0.3333, 0.1667, 0.1781], ["N", 0.5, 0.5, 0.1781], ["N", 0.6667, 0.8333, 0.1781], ["N", 0.5, 0.0, 0.1781], ["N", 0.6667, 0.3333, 0.1781], ["N", 0.8333, 0.6667, 0.1781], ["N", 0.8333, 0.1667, 0.1781], ["Ga", 0.0, 0.5, 0.2195], ["Ga", 0.1667, 0.8333, 0.2195], ["Ga", 0.0, 0.0, 0.2195], ["Ga", 0.1667, 0.3333, 0.2195], ["Ga", 0.3333, 0.6667, 0.2195], ["Ga", 0.3333, 0.1667, 0.2195], ["Ga", 0.5, 0.5, 0.2195], ["Ga", 0.6667, 0.8333, 0.2195], ["Ga", 0.5, 0.0, 0.2195], ["Ga", 0.6667, 0.3333, 0.2195], ["Ga", 0.8333, 0.6667, 0.2195], ["Ga", 0.8333, 0.1667, 0.2195], ["N", 0.1667, 0.6667, 0.233], ["N", 0.3333, 1.0, 0.233], ["N", 0.1667, 0.1667, 0.233], ["N", 0.3333, 0.5, 0.233], ["N", 0.5, 0.8333, 0.233], ["N", 0.5, 0.3333, 0.233], ["N", 0.6667, 0.6667, 0.233], ["N", 0.8333, 1.0, 0.233], ["N", 0.6667, 0.1667, 0.233], ["N", 0.8333, 0.5, 0.233], ["N", 0.0, 0.8333, 0.233], ["N", 1.0, 0.3333, 0.233], ["H", 0.3333, 1.0, 0.2545], ["H", 0.1667, 0.1667, 0.2545], ["H", 0.3333, 0.5, 0.2545], ["H", 0.5, 0.8333, 0.2545], ["H", 0.6667, 0.6667, 0.2545], ["H", 0.6667, 0.1667, 0.2545], ["H", 0.8333, 0.5, 0.2545], ["H", 0.0, 0.8333, 0.2545], ["H", 1.0, 0.3333, 0.2545], ["O", 0.042, 0.5739, 0.7208], ["O", 0.5125, 0.0465, 0.9631], ["Ta", 0.5422, 0.6424, 0.767], ["O", 0.4304, 0.9436, 0.7806], ["Ta", 0.9717, 0.344, 0.6542], ["O", 0.6227, 0.2354, 0.8568], ["Ta", 0.3771, 0.8457, 0.7421], ["O", 0.1378, 0.3079, 0.9601], ["O", 0.4064, 0.2756, 0.8685], ["Sc", 0.3108, 0.3335, 0.9423], ["Ta", 0.4075, 0.1036, 0.8703], ["Ta", 0.1689, 0.9877, 0.7208], ["O", 0.1952, 0.7317, 0.7615], ["O", 0.1578, 0.3862, 0.6323], ["O", 0.4692, 0.5011, 0.9629], ["O", 0.4672, 0.6855, 0.6766], ["O", 0.9029, 0.6686, 0.9119], ["Ta", 0.1473, 0.262, 0.7085], ["O", 0.1556, 0.8813, 0.6852], ["O", 0.9309, 0.7406, 0.853], ["O", 0.1932, 0.8156, 0.9592], ["O", 0.2154, 0.9754, 0.8747], ["O", 0.1495, 0.5472, 0.6692], ["O", 0.8389, 0.2237, 0.9635], ["Ta", 0.0701, 0.3883, 0.7745], ["O", 0.672, 0.8334, 0.6293], ["O", 0.0323, 0.8276, 0.7381], ["O", 0.5787, 0.5707, 0.7348], ["O", 0.4466, 0.4881, 0.6321], ["O", 0.1568, 0.8435, 0.6323], ["O", 0.2821, 0.6798, 0.8483], ["O", 0.295, 0.3982, 0.688], ["O", 0.9765, 0.7142, 0.7922], ["O", 0.1846, 0.503, 0.8026], ["Sc", 0.2158, 0.6854, 0.9358], ["O", 0.5272, 0.3557, 0.9205], ["O", 0.698, 0.0406, 0.8068], ["Sc", 0.8372, 0.0157, 0.7835], ["O", 0.6544, 0.3418, 0.6305], ["O", 0.0038, 0.2464, 0.6855], ["O", 0.1547, 0.1011, 0.6866], ["O", 0.8162, 0.3933, 0.9183], ["O", 0.6902, 0.8427, 0.759], ["O", 0.9475, 0.4574, 0.7716], ["Ta", 0.8463, 0.7221, 0.8144], ["O", 0.5102, 0.9743, 0.6328], ["O", 0.9535, 0.4863, 0.6301], ["Ta", 0.3358, 0.5272, 0.6551], ["O", 0.8753, 0.0822, 0.7371], ["O", 0.3513, 0.1801, 0.9626], ["O", 0.3675, 0.6886, 0.6305], ["O", 0.9131, 0.647, 0.6846], ["O", 0.847, 0.3767, 0.6754], ["O", 0.1656, 0.1433, 0.7375], ["O", 0.0321, 0.509, 0.9607], ["O", 0.6246, 0.6185, 0.9151], ["O", 0.4105, 0.7378, 0.9149], ["Ta", 0.4946, 0.6682, 0.9382], ["O", 0.8892, 0.9059, 0.8096], ["O", 0.1167, 0.4831, 0.911], ["Ta", 0.1105, 0.6735, 0.6887], ["O", 0.1415, 0.7134, 0.8921], ["O", 0.2065, 0.4311, 0.8558], ["Ta", 0.1564, 0.9962, 0.6506], ["O", 0.6557, 0.3383, 0.9616], ["Ta", 0.5104, 0.9347, 0.8131], ["Ta", 0.0167, 0.0782, 0.9245], ["O", 0.4668, 0.0921, 0.9064], ["Ta", 0.5545, 0.855, 0.6528], ["Ta", 0.7629, 0.4171, 0.8559], ["O", 0.146, 0.3774, 0.7393], ["O", 0.3074, 0.1394, 0.6325], ["Ta", 0.7359, 0.5239, 0.9286], ["O", 0.4878, 0.7555, 0.8143], ["O", 0.7552, 0.5035, 0.8242], ["Ta", 0.7792, 0.4859, 0.6533], ["O", 0.9551, 0.4606, 0.8585], ["O", 0.6801, 0.9652, 0.6818], ["O", 0.2012, 0.1705, 0.9163], ["O", 0.8151, 0.5711, 0.7401], ["O", 0.4317, 0.9932, 0.842], ["O", 0.0089, 0.9929, 0.6319], ["O", 0.4841, 0.5554, 0.8534], ["Ta", 0.7238, 0.9387, 0.7205], ["O", 0.9678, 0.9279, 0.8998], ["O", 0.5676, 0.9586, 0.7308], ["Ta", 0.747, 0.6213, 0.7093], ["Ta", 0.0025, 0.6433, 0.7566], ["O", 0.8622, 0.196, 0.6309], ["Ta", 0.5016, 0.1834, 0.9431], ["Ta", 0.4915, 0.4602, 0.8856], ["O", 0.3306, 0.0014, 0.7336], ["Ta", 0.3466, 0.5639, 0.8278], ["O", 0.6312, 0.8097, 0.9602], ["O", 0.4126, 0.5102, 0.794], ["O", 0.2921, 0.7722, 0.706], ["O", 0.9425, 0.1937, 0.9142], ["O", 0.7855, 0.6159, 0.9623], ["O", 0.3356, 0.6428, 0.963], ["Ta", 0.1397, 0.5429, 0.8724], ["O", 0.6909, 0.4952, 0.881], ["O", 0.7774, 0.8045, 0.7066], ["O", 0.3635, 0.4711, 0.9098], ["O", 0.9831, 0.0013, 0.9603], ["Ta", 0.0331, 0.8052, 0.8857], ["O", 0.9824, 0.2162, 0.7898], ["O", 0.6483, 0.4883, 0.6811], ["Ta", 0.9445, 0.3491, 0.9354], ["O", 0.6841, 0.6556, 0.7936], ["O", 0.8157, 0.6369, 0.6301], ["O", 0.4163, 0.6997, 0.753]]}, "structure_after_r2scan": {"lattice_angstrom": [[9.567, 5.524, 0.0], [-9.567, 5.524, 0.0], [0.0, 0.0, 47.335]], "sites_fractional": [["Ga", 0.994, 0.4992, 0.5917], ["Ga", 0.1636, 0.8304, 0.5931], ["Ga", 0.9974, 0.9974, 0.593], ["Ga", 0.1638, 0.3371, 0.593], ["Ga", 0.3345, 0.6672, 0.5927], ["Ga", 0.3307, 0.1637, 0.5938], ["Ga", 0.4934, 0.4959, 0.594], ["Ga", 0.6661, 0.8303, 0.5907], ["Ga", 0.4989, 0.9951, 0.5947], ["Ga", 0.663, 0.3312, 0.5918], ["Ga", 0.8304, 0.6632, 0.5925], ["Ga", 0.8324, 0.1665, 0.5918], ["N", 0.1657, 0.6653, 0.58], ["N", 0.3336, 0.998, 0.5802], ["N", 0.1647, 0.1682, 0.5805], ["N", 0.3311, 0.4997, 0.5788], ["N", 0.4998, 0.8326, 0.5785], ["N", 0.4945, 0.3305, 0.5799], ["N", 0.6618, 0.6605, 0.5795], ["N", 0.8333, 0.9994, 0.5792], ["N", 0.6628, 0.1629, 0.5799], ["N", 0.8286, 0.4972, 0.5777], ["N", 0.9971, 0.8311, 0.5791], ["N", 0.9981, 0.3341, 0.5784], ["Ga", 0.1668, 0.6666, 0.5383], ["Ga", 0.334, 0.9999, 0.5387], ["Ga", 0.1666, 0.1673, 0.5387], ["Ga", 0.3332, 0.5001, 0.5381], ["Ga", 0.4996, 0.8336, 0.5378], ["Ga", 0.4989, 0.3332, 0.5384], ["Ga", 0.6657, 0.665, 0.5381], ["Ga", 0.8339, 0.0002, 0.5379], ["Ga", 0.6656, 0.1657, 0.5383], ["Ga", 0.8328, 0.4998, 0.5374], ["Ga", 0.9996, 0.8329, 0.5381], ["Ga", 0.0003, 0.3338, 0.5377], ["N", 0.0, 0.5, 0.5244], ["N", 0.1667, 0.8333, 0.5244], ["N", 0.0, 0.0, 0.5244], ["N", 0.1667, 0.3333, 0.5244], ["N", 0.3333, 0.6667, 0.5244], ["N", 0.3333, 0.1667, 0.5244], ["N", 0.5, 0.5, 0.5244], ["N", 0.6667, 0.8333, 0.5244], ["N", 0.5, 0.0, 0.5244], ["N", 0.6667, 0.3333, 0.5244], ["N", 0.8333, 0.6667, 0.5244], ["N", 0.8333, 0.1667, 0.5244], ["Ga", 0.0, 0.5, 0.483], ["Ga", 0.1667, 0.8333, 0.483], ["Ga", 0.0, 0.0, 0.483], ["Ga", 0.1667, 0.3333, 0.483], ["Ga", 0.3333, 0.6667, 0.483], ["Ga", 0.3333, 0.1667, 0.483], ["Ga", 0.5, 0.5, 0.483], ["Ga", 0.6667, 0.8333, 0.483], ["Ga", 0.5, 0.0, 0.483], ["Ga", 0.6667, 0.3333, 0.483], ["Ga", 0.8333, 0.6667, 0.483], ["Ga", 0.8333, 0.1667, 0.483], ["N", 0.1667, 0.6667, 0.4695], ["N", 0.3333, 1.0, 0.4695], ["N", 0.1667, 0.1667, 0.4695], ["N", 0.3333, 0.5, 0.4695], ["N", 0.5, 0.8333, 0.4695], ["N", 0.5, 0.3333, 0.4695], ["N", 0.6667, 0.6667, 0.4695], ["N", 0.8333, 1.0, 0.4695], ["N", 0.6667, 0.1667, 0.4695], ["N", 0.8333, 0.5, 0.4695], ["N", 0.0, 0.8333, 0.4695], ["N", 1.0, 0.3333, 0.4695], ["Ga", 0.1667, 0.6667, 0.4281], ["Ga", 0.3333, 1.0, 0.4281], ["Ga", 0.1667, 0.1667, 0.4281], ["Ga", 0.3333, 0.5, 0.4281], ["Ga", 0.5, 0.8333, 0.4281], ["Ga", 0.5, 0.3333, 0.4281], ["Ga", 0.6667, 0.6667, 0.4281], ["Ga", 0.8333, 1.0, 0.4281], ["Ga", 0.6667, 0.1667, 0.4281], ["Ga", 0.8333, 0.5, 0.4281], ["Ga", 0.0, 0.8333, 0.4281], ["Ga", 1.0, 0.3333, 0.4281], ["N", 0.0, 0.5, 0.4146], ["N", 0.1667, 0.8333, 0.4146], ["N", 0.0, 0.0, 0.4146], ["N", 0.1667, 0.3333, 0.4146], ["N", 0.3333, 0.6667, 0.4146], ["N", 0.3333, 0.1667, 0.4146], ["N", 0.5, 0.5, 0.4146], ["N", 0.6667, 0.8333, 0.4146], ["N", 0.5, 0.0, 0.4146], ["N", 0.6667, 0.3333, 0.4146], ["N", 0.8333, 0.6667, 0.4146], ["N", 0.8333, 0.1667, 0.4146], ["Ga", 0.0, 0.5, 0.3733], ["Ga", 0.1667, 0.8333, 0.3733], ["Ga", 0.0, 0.0, 0.3733], ["Ga", 0.1667, 0.3333, 0.3733], ["Ga", 0.3333, 0.6667, 0.3733], ["Ga", 0.3333, 0.1667, 0.3733], ["Ga", 0.5, 0.5, 0.3733], ["Ga", 0.6667, 0.8333, 0.3733], ["Ga", 0.5, 0.0, 0.3733], ["Ga", 0.6667, 0.3333, 0.3733], ["Ga", 0.8333, 0.6667, 0.3733], ["Ga", 0.8333, 0.1667, 0.3733], ["N", 0.1667, 0.6667, 0.3598], ["N", 0.3333, 1.0, 0.3598], ["N", 0.1667, 0.1667, 0.3598], ["N", 0.3333, 0.5, 0.3598], ["N", 0.5, 0.8333, 0.3598], ["N", 0.5, 0.3333, 0.3598], ["N", 0.6667, 0.6667, 0.3598], ["N", 0.8333, 1.0, 0.3598], ["N", 0.6667, 0.1667, 0.3598], ["N", 0.8333, 0.5, 0.3598], ["N", 0.0, 0.8333, 0.3598], ["N", 1.0, 0.3333, 0.3598], ["H", 0.3333, 1.0, 0.3382], ["H", 0.1667, 0.1667, 0.3382], ["H", 0.3333, 0.5, 0.3382], ["H", 0.5, 0.8333, 0.3382], ["H", 0.6667, 0.6667, 0.3382], ["H", 0.6667, 0.1667, 0.3382], ["H", 0.8333, 0.5, 0.3382], ["H", 0.0, 0.8333, 0.3382], ["H", 1.0, 0.3333, 0.3382], ["Ga", 0.0084, 0.5046, 0.9994], ["Ga", 0.1723, 0.8339, 0.9968], ["Ga", 0.0017, 0.002, 0.999], ["Ga", 0.1652, 0.3339, 0.9985], ["Ga", 0.3359, 0.666, 0.0013], ["Ga", 0.3377, 0.1685, 0.0024], ["Ga", 0.5013, 0.5043, 0.0014], ["Ga", 0.6674, 0.8357, 0.9985], ["Ga", 0.5036, 0.0042, 0.0015], ["Ga", 0.6751, 0.3401, 0.001], ["Ga", 0.8343, 0.6679, 0.0005], ["Ga", 0.8366, 0.1745, 0.9995], ["N", 0.1711, 0.6699, 0.0136], ["N", 0.3341, 0.0004, 0.0137], ["N", 0.169, 0.1682, 0.0129], ["N", 0.3315, 0.4975, 0.0143], ["N", 0.5028, 0.8366, 0.0133], ["N", 0.506, 0.3385, 0.0139], ["N", 0.6692, 0.6714, 0.0136], ["N", 0.834, 0.0037, 0.0119], ["N", 0.6711, 0.1719, 0.0143], ["N", 0.8414, 0.5044, 0.0135], ["N", 0.0039, 0.8354, 0.0117], ["N", 0.0039, 0.337, 0.0137], ["Ga", 0.1669, 0.6672, 0.0545], ["Ga", 0.3327, 0.999, 0.0548], ["Ga", 0.1665, 0.1673, 0.0545], ["Ga", 0.3321, 0.499, 0.0551], ["Ga", 0.5006, 0.8336, 0.0547], ["Ga", 0.5012, 0.3345, 0.0552], ["Ga", 0.6671, 0.6678, 0.0548], ["Ga", 0.833, 0.0005, 0.054], ["Ga", 0.6677, 0.1676, 0.0551], ["Ga", 0.835, 0.5006, 0.0548], ["Ga", 0.0014, 0.8339, 0.0539], ["Ga", 0.0009, 0.3342, 0.0547], ["N", 0.0, 0.5, 0.0684], ["N", 0.1667, 0.8333, 0.0684], ["N", 0.0, 0.0, 0.0684], ["N", 0.1667, 0.3333, 0.0684], ["N", 0.3333, 0.6667, 0.0684], ["N", 0.3333, 0.1667, 0.0684], ["N", 0.5, 0.5, 0.0684], ["N", 0.6667, 0.8333, 0.0684], ["N", 0.5, 0.0, 0.0684], ["N", 0.6667, 0.3333, 0.0684], ["N", 0.8333, 0.6667, 0.0684], ["N", 0.8333, 0.1667, 0.0684], ["Ga", 0.0, 0.5, 0.1097], ["Ga", 0.1667, 0.8333, 0.1097], ["Ga", 0.0, 0.0, 0.1097], ["Ga", 0.1667, 0.3333, 0.1097], ["Ga", 0.3333, 0.6667, 0.1097], ["Ga", 0.3333, 0.1667, 0.1097], ["Ga", 0.5, 0.5, 0.1097], ["Ga", 0.6667, 0.8333, 0.1097], ["Ga", 0.5, 0.0, 0.1097], ["Ga", 0.6667, 0.3333, 0.1097], ["Ga", 0.8333, 0.6667, 0.1097], ["Ga", 0.8333, 0.1667, 0.1097], ["N", 0.1667, 0.6667, 0.1233], ["N", 0.3333, 1.0, 0.1233], ["N", 0.1667, 0.1667, 0.1233], ["N", 0.3333, 0.5, 0.1233], ["N", 0.5, 0.8333, 0.1233], ["N", 0.5, 0.3333, 0.1233], ["N", 0.6667, 0.6667, 0.1233], ["N", 0.8333, 1.0, 0.1233], ["N", 0.6667, 0.1667, 0.1233], ["N", 0.8333, 0.5, 0.1233], ["N", 0.0, 0.8333, 0.1233], ["N", 1.0, 0.3333, 0.1233], ["Ga", 0.1667, 0.6667, 0.1646], ["Ga", 0.3333, 1.0, 0.1646], ["Ga", 0.1667, 0.1667, 0.1646], ["Ga", 0.3333, 0.5, 0.1646], ["Ga", 0.5, 0.8333, 0.1646], ["Ga", 0.5, 0.3333, 0.1646], ["Ga", 0.6667, 0.6667, 0.1646], ["Ga", 0.8333, 1.0, 0.1646], ["Ga", 0.6667, 0.1667, 0.1646], ["Ga", 0.8333, 0.5, 0.1646], ["Ga", 0.0, 0.8333, 0.1646], ["Ga", 1.0, 0.3333, 0.1646], ["N", 0.0, 0.5, 0.1781], ["N", 0.1667, 0.8333, 0.1781], ["N", 0.0, 0.0, 0.1781], ["N", 0.1667, 0.3333, 0.1781], ["N", 0.3333, 0.6667, 0.1781], ["N", 0.3333, 0.1667, 0.1781], ["N", 0.5, 0.5, 0.1781], ["N", 0.6667, 0.8333, 0.1781], ["N", 0.5, 0.0, 0.1781], ["N", 0.6667, 0.3333, 0.1781], ["N", 0.8333, 0.6667, 0.1781], ["N", 0.8333, 0.1667, 0.1781], ["Ga", 0.0, 0.5, 0.2195], ["Ga", 0.1667, 0.8333, 0.2195], ["Ga", 0.0, 0.0, 0.2195], ["Ga", 0.1667, 0.3333, 0.2195], ["Ga", 0.3333, 0.6667, 0.2195], ["Ga", 0.3333, 0.1667, 0.2195], ["Ga", 0.5, 0.5, 0.2195], ["Ga", 0.6667, 0.8333, 0.2195], ["Ga", 0.5, 0.0, 0.2195], ["Ga", 0.6667, 0.3333, 0.2195], ["Ga", 0.8333, 0.6667, 0.2195], ["Ga", 0.8333, 0.1667, 0.2195], ["N", 0.1667, 0.6667, 0.233], ["N", 0.3333, 1.0, 0.233], ["N", 0.1667, 0.1667, 0.233], ["N", 0.3333, 0.5, 0.233], ["N", 0.5, 0.8333, 0.233], ["N", 0.5, 0.3333, 0.233], ["N", 0.6667, 0.6667, 0.233], ["N", 0.8333, 1.0, 0.233], ["N", 0.6667, 0.1667, 0.233], ["N", 0.8333, 0.5, 0.233], ["N", 0.0, 0.8333, 0.233], ["N", 1.0, 0.3333, 0.233], ["H", 0.3333, 1.0, 0.2545], ["H", 0.1667, 0.1667, 0.2545], ["H", 0.3333, 0.5, 0.2545], ["H", 0.5, 0.8333, 0.2545], ["H", 0.6667, 0.6667, 0.2545], ["H", 0.6667, 0.1667, 0.2545], ["H", 0.8333, 0.5, 0.2545], ["H", 0.0, 0.8333, 0.2545], ["H", 1.0, 0.3333, 0.2545], ["O", 0.0568, 0.5664, 0.7214], ["O", 0.5243, 0.0534, 0.9638], ["Ta", 0.5637, 0.6386, 0.7677], ["O", 0.4301, 0.9135, 0.7844], ["Ta", 0.9729, 0.3359, 0.6535], ["O", 0.6566, 0.2424, 0.863], ["Ta", 0.3964, 0.8402, 0.7428], ["O", 0.1525, 0.3181, 0.9591], ["O", 0.432, 0.2864, 0.8679], ["Sc", 0.3251, 0.3373, 0.9412], ["Ta", 0.4278, 0.1115, 0.8715], ["Ta", 0.1857, 0.9788, 0.7216], ["O", 0.2129, 0.7169, 0.7617], ["O", 0.1576, 0.3796, 0.6315], ["O", 0.4772, 0.5073, 0.9628], ["O", 0.4672, 0.6655, 0.6767], ["O", 0.9316, 0.6714, 0.9138], ["Ta", 0.1286, 0.232, 0.7094], ["O", 0.1779, 0.8777, 0.6854], ["O", 0.9686, 0.7453, 0.8548], ["O", 0.1975, 0.8212, 0.9594], ["O", 0.2351, 0.991, 0.8772], ["O", 0.1554, 0.5384, 0.6697], ["O", 0.8525, 0.2274, 0.962], ["Ta", 0.068, 0.3589, 0.776], ["O", 0.6702, 0.8241, 0.6297], ["O", 0.0518, 0.8173, 0.7386], ["O", 0.6014, 0.5694, 0.7354], ["O", 0.4437, 0.4727, 0.6323], ["O", 0.1565, 0.8358, 0.6319], ["O", 0.3319, 0.7022, 0.8426], ["O", 0.2787, 0.3737, 0.6882], ["O", 0.9976, 0.7119, 0.7933], ["O", 0.1973, 0.4607, 0.804], ["Sc", 0.2211, 0.6907, 0.9363], ["O", 0.5443, 0.3618, 0.9207], ["O", 0.6754, 0.9992, 0.8158], ["Sc", 0.8176, 0.9798, 0.7938], ["O", 0.659, 0.3392, 0.6304], ["O", 0.0049, 0.236, 0.6824], ["O", 0.1441, 0.0783, 0.6877], ["O", 0.8342, 0.395, 0.9136], ["O", 0.7193, 0.8435, 0.7606], ["O", 0.9648, 0.4496, 0.774], ["Ta", 0.8596, 0.6989, 0.8162], ["O", 0.5089, 0.9621, 0.6331], ["O", 0.9593, 0.4858, 0.6301], ["Ta", 0.3333, 0.5076, 0.6565], ["O", 0.9127, 0.0859, 0.726], ["O", 0.3693, 0.1905, 0.9626], ["O", 0.3674, 0.6767, 0.6314], ["O", 0.9303, 0.6429, 0.6848], ["O", 0.8486, 0.3678, 0.675], ["O", 0.1819, 0.1335, 0.7379], ["O", 0.0375, 0.5129, 0.9601], ["O", 0.645, 0.6276, 0.9165], ["O", 0.4146, 0.728, 0.9122], ["Ta", 0.5027, 0.6699, 0.9377], ["O", 0.8838, 0.8792, 0.8175], ["O", 0.1342, 0.493, 0.9112], ["Ta", 0.1261, 0.6687, 0.6896], ["O", 0.1813, 0.7364, 0.8925], ["O", 0.2493, 0.456, 0.8583], ["Ta", 0.1571, 0.9869, 0.6509], ["O", 0.6801, 0.35, 0.9608], ["Ta", 0.4851, 0.8884, 0.8184], ["Ta", 0.0283, 0.0811, 0.9242], ["O", 0.4828, 0.0938, 0.9079], ["Ta", 0.5478, 0.8377, 0.653], ["Ta", 0.8013, 0.4194, 0.8641], ["O", 0.1393, 0.3546, 0.7406], ["O", 0.3062, 0.1315, 0.6328], ["Ta", 0.7542, 0.5355, 0.9292], ["O", 0.5094, 0.728, 0.8072], ["O", 0.79, 0.5006, 0.8312], ["Ta", 0.7872, 0.4815, 0.6529], ["O", 0.004, 0.4801, 0.8609], ["O", 0.671, 0.94, 0.6836], ["O", 0.2129, 0.171, 0.9166], ["O", 0.8349, 0.5631, 0.7407], ["O", 0.4412, 0.0005, 0.8435], ["O", 0.0111, 0.9858, 0.632], ["O", 0.5187, 0.5625, 0.852], ["Ta", 0.7425, 0.9342, 0.7204], ["O", 0.977, 0.9286, 0.9003], ["O", 0.5913, 0.9588, 0.7349], ["Ta", 0.7663, 0.6164, 0.7101], ["Ta", 0.0199, 0.6327, 0.7577], ["O", 0.8603, 0.1899, 0.63], ["Ta", 0.5199, 0.1921, 0.9432], ["Ta", 0.5172, 0.4686, 0.8848], ["O", 0.3476, 0.9921, 0.7351], ["Ta", 0.375, 0.5518, 0.8245], ["O", 0.6387, 0.8144, 0.9595], ["O", 0.4359, 0.4873, 0.7929], ["O", 0.311, 0.765, 0.7069], ["O", 0.9604, 0.2009, 0.9128], ["O", 0.7988, 0.6289, 0.9626], ["O", 0.3472, 0.6542, 0.9625], ["Ta", 0.1882, 0.5717, 0.8737], ["O", 0.7145, 0.5077, 0.8833], ["O", 0.7925, 0.7981, 0.707], ["O", 0.3872, 0.478, 0.9094], ["O", 0.994, 0.0083, 0.9603], ["Ta", 0.0589, 0.8167, 0.8875], ["O", 0.9594, 0.1814, 0.7886], ["O", 0.6631, 0.4859, 0.682], ["Ta", 0.9607, 0.3535, 0.9339], ["O", 0.7093, 0.6365, 0.7923], ["O", 0.82, 0.6342, 0.6304], ["O", 0.4401, 0.6933, 0.7517]]}, "definitions": "The barrier for holes is the channel's valence edge less the insulator's, and that for electrons is the insulator's conduction edge less the channel's. By our own rule, the glass's valence edge passes over one filled level for every 20 anions, which in oxides usually puts it 0.2 to 0.7 eV under the highest, and with nitrogen can put it further. Its conduction edge passes over up to as many empty levels that are spread over fewer than ten atoms.", "run_times": ["r²SCAN and HSE06 on the channel's crystal (4 atoms): 11 s on 16 vCPUs (Intel Xeon).", "melt, quench and vibrations of the glass with PET-MAD, 6 runs (102 atoms): 1,667 to 2,326 s each on 4 vCPUs (AMD EPYC).", "r²SCAN relaxation of the glass in the DFT code, 6 runs (102 atoms): 134 to 610 s each on 16 vCPUs (AMD EPYC, Intel Xeon).", "levels of the glass in the DFT code, once with HSE06 and twice with dielectric-dependent PBE0, 6 runs (102 atoms): 219 to 523 s each on 16 vCPUs (AMD EPYC, Intel Xeon).", "melt and quench of the insulator on the channel with PET-MAD, 10 runs (279 atoms): 696 to 2,383 s each on 16 vCPUs (AMD EPYC, Intel Xeon).", "r²SCAN relaxation of the stack in the DFT code, 10 runs (369 atoms): 390 to 768 s each on 16 vCPUs (AMD EPYC, Intel Xeon)."]}